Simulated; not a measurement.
{"formula": "La2YCu2Ga2", "space_group": "R-3m", "property": "relaxed structure and formation energy", "method": {"name": "r²SCAN", "program": "dft", "known_error": "On alloys and other crystals with few anions or none in our tests, it missed measured formation enthalpies by 0.05 eV per atom and volumes by 1.5% on average. Its competing phases and elements may have used any of our builds. Put on one zero, their energies agreed within 0.13 meV per atom in nine of ten, but about one magnetic run in fifty ended in another state."}, "notes": ["A learned potential took the relaxation's first steps, and DFT finished it. No distortion of lower symmetry was looked for, except any that an order of spins or orbitals brings, so the crystal may be unstable against one.", "The hull is built from a list of measured and predicted phases of these elements, in the same method. Most of those were relaxed by a learned potential and then loosely by DFT, which in a few left the potential's cell as it was.", "In our tests the cohesive energies of 22 transition metals missed by 0.4 eV per atom on average, and a compound carries its elements' errors in proportion.", "The states at the Fermi level are averaged over about 0.1 eV.", "The formation energy is relative to double hcp La, hcp Y (ferromagnetic in r²SCAN, unlike the real metal; the moments lower that metal by about 40 meV per Y atom), fcc Cu and α-Ga.", "Our list of phases has no other structure of this formula, so none was compared."], "values": {"formation_energy_eV_per_atom": -0.455, "energy_above_hull_meV_per_atom": 44, "cohesive_energy_eV_per_atom": 4.09, "band_gap_eV": 0.0, "states_at_fermi_level_per_eV_per_atom": 0.58, "unenhanced_sommerfeld_coefficient_mJ_per_K2_per_mol_of_atoms": 1.37, "density_g_per_cm3": 6.88, "volume_Å3_per_atom": 21.84, "magnetic_order": "none", "dimensions_of_bonding": 3, "is_polar": false, "nearest_neighbours_Å": {"Cu–Ga": 2.53, "Y–Cu": 3.03, "La–Ga": 3.11}, "neighbours": {"La": "3 Ga at 3.11 Å, 3 Cu at 3.16 Å, 3 La at 3.26 Å and 1 Y at 3.56 Å", "Y": "6 Cu at 3.03 Å, 6 Ga at 3.09 Å and 2 La at 3.56 Å", "Cu": "3 Ga at 2.53 Å, 3 Y at 3.03 Å and 3 La at 3.16 Å", "Ga": "3 Cu at 2.53 Å, 3 Y at 3.09 Å and 3 La at 3.11 Å"}, "lowest_mixture_of_other_formulas": [{"formula": "LaGa", "space_group": "Cmcm", "share_of_atoms": 0.571, "formation_energy_eV_per_atom": -0.69, "structure_is_from": "the Materials Project"}, {"formula": "YCu2", "space_group": "Imma", "share_of_atoms": 0.429, "formation_energy_eV_per_atom": -0.244, "structure_is_from": "the Materials Project"}], "energy_above_that_mixture_meV_per_atom": 44}, "structure": {"cell": {"a": 4.387, "c": 27.522}, "sites": [["La", "6c", 0, 0, 0.1294], ["Y", "3a", 0, 0, 0], ["Cu", "6c", 0, 0, 0.3938], ["Ga", "6c", 0, 0, 0.2693]], "relaxed_in": "r²SCAN", "before_relaxation": {"source": "a calculated one from the Alexandria database", "space_group": "R-3m", "cell": {"a": 4.42, "c": 27.738}, "sites": [["La", "6c", 0, 0, 0.128], ["Y", "3a", 0, 0, 0], ["Cu", "6c", 0, 0, 0.393], ["Ga", "6c", 0, 0, 0.27]]}}, "notes_on_the_results": {"notes": ["No lower state came from starting with parallel or opposed spins."]}, "run_times": {"relaxation_and_ground_state": ["The learned potential PET-MAD, first guess at the structure, which DFT may not use (7 atoms): 11 s on 4 vCPUs (AMD EPYC).", "r²SCAN single point, 9 runs: from 8 s (7 atoms, 256 k-points, light settings) to 32 s (14 atoms, 128 k-points, spin-polarised, light settings) on 4 vCPUs (AMD EPYC), summing to 2.7 min.", "r²SCAN single point, 2 runs (14 atoms, 128 k-points, spin-polarised, light settings): 15 to 19 s each on 16 vCPUs (AMD EPYC).", "r²SCAN relaxation (7 atoms, 338 k-points, 6 steps): 9 s on 16 vCPUs (AMD EPYC).", "r²SCAN single point with band energies (7 atoms, 392 k-points, bands at 156 k-points): 22 s on 4 vCPUs (AMD EPYC).", "Together these used 24 vCPU-minutes."]}}